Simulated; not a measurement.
{"formula": "Cr4MnAl", "space_group": "P4/mmm", "property": "plasma frequency and Fermi velocity", "method": {"name": "r²SCAN", "program": "The DFT code and BoltzTraP2 26.3.1", "known_error": "In our tests on 28 metals, its plasma frequencies missed the measured ones by 13% in the median and were mostly too high, most of all in the magnets Fe and FeSn, at 1.7 and 2.6 times the measured."}, "notes": ["BoltzTraP2 interpolated the bands from 576 irreducible k-points. The sums over the Fermi surface are at 300 K, without spin–orbit coupling. The plasma frequency is Drude's, unscreened. All electrons are taken to have one mean free path λ, which isn't calculated. Correlations that make electrons heavier are left out.", "These are the figures of the magnetic order that is given, and can change much with that order.", "The remaining notes are on the crystal's structure and ground state.", "r²SCAN puts the magnetic metals Cr, Fe and Co too low in energy beside many of their compounds, so one that has been made can seem unstable, most of all where that element is among its competing phases.", "r²SCAN can give a metal moments that are too large, or that the real one lacks, and can choose the wrong order.", "r²SCAN's large moments on Cr made several metals' volumes over 5% too large in our tests."], "values": {"plasma_frequency_eV": 2.61, "rms_fermi_velocity_1e5_m_per_s": 2.89, "resistivity_times_mean_free_path_1e-16_ohm_m2": 23.2, "lowest_plasma_frequency_eV": 2.37, "highest_plasma_frequency_eV": 3.02, "resistivity_times_mean_free_path_along_best_axis_1e-16_ohm_m2": 15.3, "resistivity_times_mean_free_path_along_worst_axis_1e-16_ohm_m2": 31.4, "spin_polarisation_of_current_percent": 80}, "structure": {"cell": {"a": 2.997, "c": 9.068}, "sites": [["Cr", "2g", 0, 0, 0.3259], ["Cr", "2h", 0.5, 0.5, 0.1703], ["Mn", "1a", 0, 0, 0], ["Al", "1d", 0.5, 0.5, 0.5]], "relaxed_in": "r²SCAN", "starting_structure": "a calculated one from the Alexandria database"}, "ground_state": {"method": "r²SCAN", "program": "dft", "energy_above_hull_meV_per_atom": 64, "magnetic_order": "ferrimagnetic"}, "notes_on_the_results": {"notes": ["The plasma frequency is 2.37 eV in the ab plane and 3.02 along c, with a root mean square of 2.61.", "The resistivity times λ is 31.4 × 10⁻¹⁶ Ω m² in the ab plane and 15.3 along c, with a harmonic mean of 23.2.", "The mean plasma frequency is 2.47 eV for the majority spin and 0.82 eV for the minority spin, which add in squares. In these sums the two spins have 0.31 and 0.12 states per eV and atom, with root-mean-square velocities of 3.21 and 1.75 × 10⁵ m/s. With one relaxation time, the current's spin polarisation is 80%, in favour of the majority spin."]}, "run_times": {"this_property": ["r²SCAN single point with band energies (6 atoms, 1,152 k-points, bands at 98 k-points, spin-polarised): 21 s on 4 vCPUs (AMD EPYC).", "r²SCAN single point with band energies, 4 runs (6 atoms, 1,152 k-points, spin-polarised): from 12 s (bands at 320 k-points) to 16 s (bands at 576 k-points) on 16 vCPUs (AMD EPYC), summing to 57 s.", "BoltzTraP2, band interpolation and Boltzmann transport, 3 runs (6 atoms): from 7 s (12 bands, 576 irreducible k-points) to 9 s (12 bands, 234 irreducible k-points) on 4 vCPUs (AMD EPYC), summing to 25 s.", "Together these used 18 vCPU-minutes."]}}